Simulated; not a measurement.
{"formula": "Li4ScOsO6", "space_group": "C2", "property": "effective masses", "method": {"name": "r²SCAN without spin–orbit coupling or phonons, as the bare bands' conductivity masses, averaged over each edge's carriers at 300 K", "program": "The DFT code and BoltzTraP2 26.3.1"}, "notes": ["A carrier's mass is the harmonic mean over directions.", "The distance to the next band is the least at one k-point, among the states within 0.1 eV of the edge.", "Spin–orbit coupling on its heavy atoms can change the masses markedly.", "The moments are held in their order, which a real crystal may have lost at 300 K. Another order, even of nearly the same energy, can halve or double a heavy mass.", "The remaining notes are on the crystal's structure and ground state.", "With spin–orbit coupling a gap in r²SCAN is usually too narrow, so it needn't be nearer the real one than the gap without.", "The magnetic orders were compared without spin–orbit coupling, which is strong on Os, and can change which is lowest.", "r²SCAN can choose the wrong magnetic order, or give one to a crystal that really has none."], "caution": "Some of these results are doubtful; see the notes after them.", "structure": {"cell": {"a": 5.183, "b": 8.977, "c": 5.138, "beta": 109.54}, "sites": [["Li", "2a", 0, 0, 0], ["Li", "2a", 0, 0.317, 0], ["Li", "2a", 0, 0.6422, 0], ["Li", "2b", 0, 0.1554, 0.5], ["Sc", "2b", 0, 0.822, 0.5], ["Os", "2b", 0, 0.4882, 0.5], ["O", "4c", 0.2295, 0.6474, 0.737], ["O", "4c", 0.2369, 0.4857, 0.2682], ["O", "4c", 0.2383, 0.3344, 0.7343]], "relaxed_in": "r²SCAN", "starting_structure": "a calculated one from the Open Quantum Materials Database"}, "values": {"electron_mass_mₑ": 6.7, "electron_masses_by_direction_mₑ": {"at 4° from a": 3.5, "along b": 11, "at 4° from the normal to the ab plane": 13}, "electron_density_of_states_mass_mₑ": 8.4, "effective_density_of_conduction_states_at_300_K_per_cm3": 6.1e+20, "distance_to_the_next_conduction_band_of_its_spin_eV": 0.01, "hole_mass_mₑ": 5.8, "hole_masses_by_direction_mₑ": {"at 8° from a": 4.0, "along b": 7.5, "at 8° from the normal to the ab plane": 7.8}, "hole_density_of_states_mass_mₑ": 5.2, "effective_density_of_valence_states_at_300_K_per_cm3": 2.9e+20, "distance_to_the_next_valence_band_of_its_spin_eV": 0.07}, "ground_state": {"method": "r²SCAN", "program": "dft", "energy_above_hull_meV_per_atom": 5, "magnetic_order": "antiferromagnetic"}, "notes_on_the_results": {"notes": ["The gap of these bands, 1.52 eV, is well under HSE06's, 2.79, so their edges may be other states than the real ones, or have other shapes.", "The magnetic cell is twice as large as the crystal's primitive cell. That folds the bands, so the next band can be the same one, brought from another wavevector.", "The remaining notes are on the crystal's structure and ground state.", "Without a U, the gap in r²SCAN of a compound with moments on an open d shell can be several times too narrow."], "on_the_method": {"known_error": "We have no test on magnets or on bands as narrow as its electrons' and holes', whose masses depend strongly on the functional, and whose real carriers often hop as small polarons."}}, "run_times": {"this_property": ["r²SCAN single point with band energies, 4 runs (24 atoms, 256 k-points, spin-polarised): from 33 s (bands at 78 k-points) to 97 s (bands at 320 k-points) on 16 vCPUs (AMD EPYC), summing to 4.8 min.", "BoltzTraP2, band interpolation and Boltzmann transport (24 atoms, 12 bands, 336 irreducible k-points): 7 s on 4 vCPUs (AMD EPYC).", "Together these used 78 vCPU-minutes."]}}